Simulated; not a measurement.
{"formula": "Ni2ZrAl", "space_group": "Fm-3m", "property": "phonon-limited electrical resistivity", "method": {"name": "Harmonic phonons and their coupling to the electrons by linear response in r²SCAN, without spin–orbit coupling, and then the Boltzmann equation, whose result our own script scales to the converged plasma energy", "program": "dft", "known_error": "In our tests it gave 0.35 to 1.6 times the measured resistivities of 37 compounds, and typically 0.85 times."}, "notes": ["The mesh of phonons stands for a supercell 13 Å wide. The electrons' smearing of 0.4 eV, with which the phonons were calculated, can hide a weak charge-density wave. For the sums over the Fermi surface, the phonons and their coupling were interpolated onto a much denser mesh.", "Spin fluctuations are left out, and if they are strong here they would add to the resistivity.", "In our tests on 20 superconductors, λ in r²SCAN was typically 1.5 times the value inferred from experiment.", "The remaining notes are on the crystal's structure and ground state.", "A real form can lie above another if it is made at high pressure or temperature. DFT can also misrank two forms, as r²SCAN puts rutile above anatase, and hcp Co above bcc."], "caution": "Some of these results are doubtful; see the notes after them.", "values": {"resistivity_300K_microohm_cm": 58, "resistivity_rise_300K_percent_per_K": 0.35, "resistivity_77K_microohm_cm": 12, "resistivity_of_8nm_wire_along_best_of_three_axes_300K_microohm_cm": 64, "current_weighted_mean_free_path_300K_nm": 2.0, "drude_lifetime_300K_fs": 4.1, "electronic_thermal_conductivity_by_wiedemann_franz_300K_W_per_m_K": 13, "plasma_energy_eV": 4.5, "root_mean_square_fermi_speed_1e6_m_per_s": 0.38, "states_of_both_spins_at_fermi_level_per_eV_per_atom": 0.76, "electron_phonon_coupling_lambda": 1.04, "transport_electron_phonon_coupling": 1.07, "phonon_energy_below_which_half_of_the_transport_coupling_lies_meV": 8.1, "phonon_energy_below_which_half_of_the_resistivity_at_77K_lies_meV": 7.4}, "structure": {"cell": {"a": 6.083}, "sites": [["Ni", "8c", 0.25, 0.25, 0.25], ["Zr", "4a", 0, 0, 0], ["Al", "4b", 0.5, 0.5, 0.5]], "relaxed_in": "r²SCAN", "starting_structure": "a calculated one from the Materials Project"}, "ground_state": {"method": "r²SCAN", "program": "dft", "energy_above_hull_meV_per_atom": 31, "magnetic_order": "none"}, "notes_on_the_results": {"notes": ["In μΩ cm, the resistivity is 1207 times the transport coupling, λ_tr, over the square of the plasma energy in eV, times 0.98 for how fully 300 K excites the phonons, and times 0.94 for the rest: the current favours the states that scatter least, and the bands change within kT of the Fermi level. The rise with temperature and the value at 77 K are by Ziman's formula, which at 77 K lay 10 to 80% above the full Boltzmann equation in our tests.", "The mean free path is so short that a real crystal's resistivity would begin to saturate, below the value given. The wire is a square one along an edge of the cubic cell, whose walls scatter every electron diffusely. Wires in other directions may differ: in our two tests on cubic metals, they gave up to 7% more in NiAl, and about twice as much in ReO₃.", "The mean free path isn't scaled to the converged plasma energy, and its convergence with the mesh for the Fermi surface wasn't checked. With an eighth of the points on the mesh for the Fermi surface, the resistivity comes out within 1%, and the wire's differs by under 1%. The full mesh's density of states is within 3% of the converged one. The phonons' own mesh wasn't refined. The phonons were calculated directly at none of the wavevectors that would double the primitive cell, so an instability there could be missed.", "The remaining notes are on the crystal's structure and ground state.", "The crystal lies 31 meV per atom above another structure of this formula, one from OQMD in space group P6_3/mmc."]}, "run_times": {"this_property": ["r²SCAN single point (4 atoms, 6×6×6 k-mesh): 5 s on 4 vCPUs (Intel Xeon).", "r²SCAN relaxation, 2 runs (4 atoms): 9 s (9×9×9 k-mesh, 2 steps) and 19 s (16×16×16 k-mesh, 4 steps) on 4 vCPUs (Intel Xeon).", "r²SCAN DFPT electron–phonon coupling with its ground state, Boltzmann resistivity and Eliashberg equations (4 atoms, 9×9×9 k-mesh, 3×3×3 q-mesh, 24×24×24 fine k- and q-mesh): 6.9 min on 16 vCPUs (AMD EPYC).", "Together these used 1.9 vCPU-hours."]}}